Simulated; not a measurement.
{"formula": "AgZrBr6", "space_group": "C2/m", "property": "band gap", "method": {"name": "HSE06, without phonons or spin–orbit coupling", "program": "dft", "known_error": "We have no test on such magnets, and in our tests on 44 magnetic insulators of 3d metals HSE06 missed the measured gap by 0.7 eV on average."}, "notes": ["Whether the gap is direct is judged in the zone of the magnetic cell, which is twice as large as the crystal's primitive cell and folds its bands.", "The remaining notes are on the crystal's structure and ground state.", "r²SCAN+rVV10 can choose the wrong magnetic order, or give one to a crystal that really has none."], "values": {"band_gap_eV": 0.93, "gap_type": "indirect", "least_direct_gap_eV": 1.01, "sizes_of_the_largest_moments_within_atomic_spheres_μB": {"Ag": 0.3, "Br": 0.13}}, "structure": {"cell": {"a": 6.759, "b": 11.303, "c": 6.789, "beta": 113.36}, "sites": [["Ag", "2a", 0, 0, 0], ["Zr", "2d", 0, 0.5, 0.5], ["Br", "4i", 0.2729, 0, 0.7268], ["Br", "8j", 0.2457, 0.1664, 0.2468]], "relaxed_in": "r²SCAN+rVV10", "starting_structure": "a calculated one from the Alexandria database"}, "ground_state": {"method": "r²SCAN+rVV10", "program": "dft", "energy_above_hull_meV_per_atom": 37, "band_gap_eV": 0.32, "magnetic_order": "antiferromagnetic"}, "run_times": {"this_property": ["HSE06 single point with band energies (16 atoms, 18 k-points, bands at 10 k-points, spin-polarised): 60 s on 16 vCPUs (Intel Xeon).", "PBEsol+U single point (16 atoms, 8 k-points, spin-polarised): 18 s on 4 vCPUs (Intel Xeon).", "HSE06 single point (16 atoms, 18 k-points, spin-polarised): 45 s on 16 vCPUs (Intel Xeon).", "Together these used 29 vCPU-minutes."]}}